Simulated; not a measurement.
{"formula": "ScTaO4", "space_group": "P2/c", "property": "electronic permittivity and Born charges", "method": {"name": "HSE06 perturbation theory, with the ions held, on the structure from r²SCAN", "program": "dft", "known_error": "In our tests of HSE06 on 19 crystals without moments, the electronic permittivity was typically 2% from the measured one, and at worst 35% too low."}, "notes": ["The indices and the reflectance, at normal incidence, hold well below the gap and above the vibrations, and the polarisability is by Clausius and Mossotti's relation. A single permittivity is a mean over directions, and the single index and the reflectance follow from the mean electronic permittivity. The principal indices are listed lowest first, and the birefringence is their spread.", "Tensors have x along a and y in the plane of a and b, and a Born tensor is that of the atom at its site's listed position, with a row for each direction of the field. An element's sites are numbered in the structure's order.", "The structure's stability wasn't tested in HSE06.", "The values leave out spin–orbit coupling.", "The remaining notes are on the crystal's structure and ground state.", "In a wide-gap oxide of Ti, V, Nb, Ta, Mo or W, the gap in r²SCAN is typically 0 to 15% below the measured edge of absorption, by our tests."], "caution": "The crystal's structure or ground state is in some doubt; see the notes after the results.", "structure": {"cell": {"a": 4.807, "b": 5.69, "c": 5.11, "beta": 91.42}, "sites": [["Sc", "2e", 0, 0.1771, 0.25], ["Ta", "2f", 0.5, 0.6778, 0.25], ["O", "4g", 0.2358, 0.1159, 0.5944], ["O", "4g", 0.2824, 0.3932, 0.0646]], "relaxed_in": "r²SCAN", "starting_structure": "a calculated one from the Materials Project"}, "values": {"electronic_permittivity": 4.32, "refractive_index": 2.08, "principal_refractive_indices": [2.036, 2.072, 2.126], "birefringence": 0.089, "reflectance_below_the_gap": 0.123, "electronic_polarisability_Å3_per_formula_unit": 8.76, "electronic_permittivity_tensor": [[4.34, 0, 0.1], [0, 4.15, 0], [0.1, 0, 4.47]], "born_charges_e": [{"site": "Sc", "mean": 4.33, "tensor": [[4.74, 0, -0.06], [0, 4.0, 0], [0.01, 0, 4.24]]}, {"site": "Ta", "mean": 6.11, "tensor": [[5.72, 0, 0.39], [0, 5.85, 0], [0.33, 0, 6.75]]}, {"site": "O1", "mean": -2.61, "tensor": [[-2.82, -1.26, -0.99], [-1.28, -2.59, -0.4], [-1.0, -0.29, -2.42]]}, {"site": "O2", "mean": -2.61, "tensor": [[-2.41, -0.68, 0.82], [-0.66, -2.34, -0.4], [0.83, -0.54, -3.08]]}]}, "ground_state": {"method": "r²SCAN", "program": "dft", "energy_above_hull_meV_per_atom": 0, "magnetic_order": "none"}, "notes_on_the_results": {"notes": ["The remaining notes are on the crystal's structure and ground state.", "Learned potentials relaxed some other structures of this formula and put them higher, and DFT didn't calculate them, so one may still be lower."]}, "run_times": {"this_property": ["HSE06 single point (12 atoms, 3×3×3 k-mesh): 17 s on 16 vCPUs (AMD EPYC).", "HSE06 DFPT permittivity and Born charges with their ground state (12 atoms, 3×3×3 k-mesh, 4×4×4 k-mesh for the field's response in a reduced basis, 3×3×3 k-mesh for the exact exchange in that response): 16 min on 16 vCPUs (AMD EPYC).", "Together these used 4.5 vCPU-hours."]}}